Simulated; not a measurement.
{"guest": "W", "face": "Ti₅Si₃(0001)", "about": "W in place of Ti, from the face inwards. That bears on whether it gathers at the face of a growing film of Ti5Si3, or is buried in it. The face was cut from the crystal with a = 7.44, c = 5.10 Å, with Si and Ti outermost. In r²SCAN+rVV10 a thinner clean slab has a lower magnetic state, which isn't used.", "method": "Plane-wave PAW DFT in VASP 6.6.1, with its usual datasets at 450 eV. rev-vdW-DF2 made the structures, from the proposals of the learned potential PET-MAD. RPBE, BEEF-vdW and r²SCAN+rVV10 are single points on those, with all lengths scaled to each one's own lattice. The face is an ideal one, in a small cell with no other defect, and energies are electronic unless they say otherwise. The slab is Ti28Si18, 12.8 Å thick with its lowest 16 atoms held, in a cell of 0.48 nm² by 26.3 Å. Its k-mesh is 3×3 for structures and 5×5 for energies, which are extrapolated from a Gaussian smearing of 0.2 eV, and have a dipole correction. The slab's runs have no spin, and each state was tested for a magnet from one start in rev-vdW-DF2. Against rev-vdW-DF2's, lengths are +1.1% in RPBE, +0.2% in BEEF-vdW, +0.0% in r²SCAN+rVV10. The guest is counted from solid W, and the atom that it replaces from solid Ti, which needn't be in equilibrium with this compound.", "search": "One Ti atom was replaced in each of 4 of its planes, which belong to 2 unlike sublattices. Energies are compared within each. At each site, PET-MAD relaxed 32 starts up to 1.5 Å off the site, and DFT the lowest one or two that stayed within 2.4 Å of it and left the other atoms on theirs. Any structure in which whole planes of the film had slid was set aside, even if lower, since these values are for the unfaulted film. The guest may be lower between the atoms, on top of the face, or where a neighbour has filled the site, none of which is sought here, and nor is any barrier.", "known_errors": ["Our check against measurements, mostly quoted ones, had only lone atoms in pure metals, with no halogen and only two on a lattice site. It added the interstitials' zero-point energies. For the deepest H's energy against the enthalpy of solution in the bulk, in 14 cases (H), rev-vdW-DF2 was off by a mean 0.11 eV (24% of their mean size), and by 21% in the changes between them, which met our mark. The first figure is 42% in RPBE, 52% in BEEF-vdW and 23% in r²SCAN+rVV10. For the face's state against the deepest, beside the enthalpy of segregation, in 15 cases (C, S, Si and H), rev-vdW-DF2 was off by a mean 0.29 eV (23% of their mean size), and by 56% in the changes between them, which missed our mark. The first figure is 25% in RPBE, 25% in BEEF-vdW and 30% in r²SCAN+rVV10. Those on a lattice site were off by 0.70 eV (50%) and 0.75 eV (79%), against measurements that we had marked beforehand as weak.", "In random samples, the differences between a case's states and tops moved by a mean 0.01 eV (1% of their mean size) and at most 0.10 eV, in 174 cases, with two more k-points each way in rev-vdW-DF2. Lone atoms' formation energies then moved by a mean 0.01 eV (1% of their mean size) and at most 0.14 eV, in 171 cases. The Bader charges' grid wasn't tested.", "Our DFT code, a second code with its own datasets, differed on the energies between states and tops by a mean 0.02 eV (1% of their mean size) and at most 0.14 eV, in 122 cases, and in r²SCAN+rVV10 by a mean 0.02 eV (1% of their mean size) and at most 0.15 eV, in 122 cases. It didn't repeat the formation energies.", "On lattice sites, a larger slab moved those differences in rev-vdW-DF2 by a mean 0.11 eV (13% of their mean size) and at most 0.53 eV, in 18 cases, and the formation energies by a mean 0.09 eV (5% of their mean size) and at most 0.59 eV, in 20 cases.", "Between the atoms, a larger slab moved those differences in rev-vdW-DF2 by a mean 0.08 eV (4% of their mean size) and at most 0.37 eV, in 9 cases, and the formation energies by a mean 0.05 eV (4% of their mean size) and at most 0.20 eV, in 9 cases.", "With three times the starts, on the same potential, 1 of 119 states and 1 of 15 tops were new or over 0.05 eV lower."], "sites": [{"site_under_the_outermost_atoms_Å": 0.2, "sublattice": "A", "the_guest_lies": "in the site", "formation_energy_eV": {"rev-vdW-DF2": 0.99, "RPBE": 0.98, "BEEF-vdW": 0.99, "r²SCAN+rVV10": 1.07, "range": "0.09 eV, 9% of their mean size", "signs": "agree"}, "energy_over_that_at_5.1_Å_eV": {"rev-vdW-DF2": -0.04, "RPBE": -0.05, "BEEF-vdW": 0.01, "r²SCAN+rVV10": -0.05, "range": "0.06 eV, of values near zero", "signs": "too near zero to tell"}, "in_rev-vdW-DF2": {"move_off_the_site_Å": 0.52, "height_over_the_clean_face's_outermost_atoms_Å": -0.52, "nearest_neighbours_Å": {"Si": [2.55, 2.55, 2.57, 3.04], "Ti": [2.69, 2.69, 2.93, 2.93, 3.1, 3.1]}, "bader_charge_e": -0.52, "largest_move_of_a_film_atom_Å": 0.11, "it_and_its_neighbours_Å": "W 0.00 0.00 -0.52; Si -0.08 -2.50 -0.02; Si -0.08 2.50 -0.01; Si 1.47 0.00 -2.63; Ti -0.58 1.60 -2.61; Ti -0.58 -1.60 -2.61; Ti -2.45 1.56 -0.15; Ti -2.45 -1.56 -0.15; Si 2.98 0.00 0.05; Ti 2.18 2.11 -1.13; Ti 2.18 -2.11 -1.13"}}, {"site_under_the_outermost_atoms_Å": 1.1, "sublattice": "B", "the_guest_lies": "in the site", "formation_energy_eV": {"rev-vdW-DF2": 0.62, "RPBE": 0.57, "BEEF-vdW": 0.57, "r²SCAN+rVV10": 0.67, "range": "0.10 eV, 16% of their mean size", "signs": "agree"}, "energy_over_that_at_3.8_Å_eV": {"rev-vdW-DF2": 0.05, "RPBE": 0.06, "BEEF-vdW": 0.05, "r²SCAN+rVV10": 0.09, "range": "0.04 eV, of values near zero", "signs": "agree"}, "in_rev-vdW-DF2": {"move_off_the_site_Å": 0.05, "height_over_the_clean_face's_outermost_atoms_Å": -1.18, "nearest_neighbours_Å": {"Si": [2.55, 2.55, 2.55, 2.68, 2.68, 2.68], "Ti": [2.67, 2.98, 2.98, 2.98, 3.21, 3.21, 3.21]}, "bader_charge_e": -0.06, "largest_move_of_a_film_atom_Å": 0.06, "it_and_its_neighbours_Å": "W 0.00 0.00 -1.18; Si -2.26 -0.35 -0.05; Si 0.83 2.13 -0.05; Si 1.43 -1.78 -0.05; Ti 0.00 0.00 -3.84; Si 2.24 -0.41 -2.59; Si -0.77 2.14 -2.59; Si -1.47 -1.74 -2.59; Ti 2.78 0.51 -0.24; Ti -0.95 -2.66 -0.24; Ti -1.84 2.15 -0.24; Ti 0.92 -2.72 -2.60; Ti 1.90 2.16 -2.60; Ti -2.82 0.57 -2.60"}}, {"site_under_the_outermost_atoms_Å": 3.8, "sublattice": "B", "the_guest_lies": "in the site", "formation_energy_eV": {"rev-vdW-DF2": 0.57, "RPBE": 0.51, "BEEF-vdW": 0.53, "r²SCAN+rVV10": 0.58, "range": "0.07 eV, 13% of their mean size", "signs": "agree"}, "in_rev-vdW-DF2": {"move_off_the_site_Å": 0.02, "height_over_the_clean_face's_outermost_atoms_Å": -3.83, "nearest_neighbours_Å": {"Ti": [2.56, 2.67, 3.11, 3.11, 3.11, 3.12, 3.12, 3.12], "Si": [2.6, 2.6, 2.6, 2.63, 2.63, 2.63]}, "bader_charge_e": -0.21, "largest_move_of_a_film_atom_Å": 0.04, "it_and_its_neighbours_Å": "W 0.00 0.00 -3.83; Ti 0.00 0.00 -6.39; Si -1.48 -1.74 -2.60; Si 2.25 -0.41 -2.60; Si -0.77 2.15 -2.60; Si 1.46 -1.76 -5.12; Si -2.26 -0.38 -5.12; Si 0.80 2.14 -5.12; Ti 0.00 0.00 -1.17; Ti 0.92 -2.71 -2.62; Ti 1.89 2.15 -2.62; Ti -2.81 0.56 -2.62; Ti 2.80 0.54 -5.11; Ti -1.87 2.15 -5.11; Ti -0.93 -2.70 -5.11"}}, {"site_under_the_outermost_atoms_Å": 5.1, "sublattice": "A", "the_guest_lies": "in the site", "formation_energy_eV": {"rev-vdW-DF2": 1.02, "RPBE": 1.02, "BEEF-vdW": 0.97, "r²SCAN+rVV10": 1.12, "range": "0.15 eV, 15% of their mean size", "signs": "agree"}, "in_rev-vdW-DF2": {"move_off_the_site_Å": 0.11, "height_over_the_clean_face's_outermost_atoms_Å": -5.12, "nearest_neighbours_Å": {"Si": [2.57, 2.57, 2.59, 2.66, 2.71], "Ti": [3.05, 3.05, 3.08, 3.08, 3.09, 3.1, 3.18, 3.18]}, "bader_charge_e": -0.3, "largest_move_of_a_film_atom_Å": 0.08, "it_and_its_neighbours_Å": "W 0.00 0.00 -5.12; Si -0.48 -2.52 -5.15; Si -0.48 2.52 -5.15; Si 2.59 0.00 -5.15; Si 1.00 0.00 -2.65; Si 0.98 0.00 -7.65; Ti 1.78 2.15 -3.88; Ti 1.78 -2.15 -3.88; Ti 1.78 -2.15 -6.42; Ti 1.78 2.15 -6.42; Ti -1.05 1.56 -2.66; Ti -1.05 -1.56 -2.66; Ti -1.04 -1.58 -7.68; Ti -1.04 1.58 -7.68"}}], "doubts": ["Some of these results are doubtful; see the notes after them."], "notes_on_the_results": {"doubts": ["The state at 3.8 Å wasn't fully relaxed, and has a force of 0.07 eV/Å."]}, "run_times": ["rev-vdW-DF2 single points on a crystal at several volumes in VASP, 3 runs (1 to 16 atoms): 403 to 1,258 s each on 16 vCPUs (AMD EPYC, Intel Xeon).", "RPBE single points on a crystal at several volumes in VASP, 3 runs (1 to 16 atoms): 21 to 595 s each on 16 vCPUs (AMD EPYC).", "BEEF-vdW single points on a crystal at several volumes in VASP, 3 runs (1 to 16 atoms): 228 to 1,285 s each on 16 vCPUs (AMD EPYC, Intel Xeon).", "r²SCAN+rVV10 single points on a crystal at several volumes in VASP, 3 runs (1 to 16 atoms): 94 to 1,272 s each on 16 vCPUs (AMD EPYC, Intel Xeon).", "a search with the learned potential PET-MAD, 5 runs (46 atoms): 32 to 49 s each on 16 vCPUs (AMD EPYC, Intel Xeon).", "rev-vdW-DF2 relaxation of a slab in VASP, with the learned potential PET-MAD choosing the steps, 6 runs (46 atoms): 644 to 1,662 s each on 16 vCPUs (AMD EPYC, Intel Xeon).", "rev-vdW-DF2 single point on a slab in VASP, with Bader's charges by critic2, 5 runs (46 atoms): 705 to 1,152 s each on 16 vCPUs (AMD EPYC, Intel Xeon).", "RPBE, BEEF-vdW and r²SCAN+rVV10 single points on a slab in VASP, 5 runs (46 atoms): 2,682 to 4,952 s each on 16 vCPUs (AMD EPYC).", "rev-vdW-DF2 test for spin in VASP, 5 runs (46 atoms): 1,419 to 6,860 s each on 16 vCPUs (AMD EPYC, Intel Xeon)."]}